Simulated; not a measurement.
{"formula": "Tl3RhO3", "space_group": "P2_1/m", "property": "electric field gradients and quadrupole couplings", "method": {"name": "r²SCAN+rVV10", "program": "dft", "known_error": "In our tests on 74 crystals, 83 quadrupole couplings of various elements lay typically 10% from the measured ones, and within 25% four times in five, though small ones can be far off."}, "notes": ["The gradients are for atoms at rest. Vzz is the tensor's principal value of largest size. A coupling is the size of eQVzz/h, for the isotope's tabulated quadrupole moment Q (Stone, IAEA, INDC(NDS)-0833, 2021). A site's number counts its element's sites in the structure's order.", "Spin–orbit coupling is left out, which can move the gradients at and beside Tl. In our tests it moved some heavy elements' by next to nothing, and Bi's in Bi₂Se₃ by over half.", "We haven't compared a gradient at Tl1, Tl2 and Tl3 with measurement, so the known error doesn't cover it."], "caution": "The crystal's structure or ground state is in some doubt; see the notes after the results.", "values": {"sites": {"Tl1": {"Vzz_1e21_V_per_m2": 33.0, "asymmetry": 0.66}, "Tl2": {"Vzz_1e21_V_per_m2": -35.7, "asymmetry": 0.03}, "Tl3": {"Vzz_1e21_V_per_m2": -26.6, "asymmetry": 0.31}, "Rh": {"Vzz_1e21_V_per_m2": -5.2, "asymmetry": 0.13}, "O1": {"Vzz_1e21_V_per_m2": 4.66, "asymmetry": 0.34, "Vzz_axis": "along c (towards a neighbouring Rh)", "isotope": "17O", "quadrupole_coupling_size_MHz": 2.88, "highest_NQR_line_MHz": 0.846}, "O2": {"Vzz_1e21_V_per_m2": -3.05, "asymmetry": 0.46, "Vzz_axis": "at 60° to its shortest bond (to Rh)", "isotope": "17O", "quadrupole_coupling_size_MHz": 1.89, "highest_NQR_line_MHz": 0.545}, "O3": {"Vzz_1e21_V_per_m2": 5.37, "asymmetry": 0.74, "Vzz_axis": "along b", "isotope": "17O", "quadrupole_coupling_size_MHz": 3.32, "highest_NQR_line_MHz": 0.919}}}, "structure": {"cell": {"a": 7.63, "b": 3.256, "c": 9.974, "beta": 91.23}, "sites": [["Tl", "2e", 0.1293, 0.25, 0.3684], ["Tl", "2e", 0.6458, 0.25, 0.8878], ["Tl", "2e", 0.6558, 0.25, 0.3475], ["Rh", "2e", 0.0925, 0.25, 0.8887], ["O", "2e", 0.096, 0.25, 0.6826], ["O", "2e", 0.0804, 0.25, 0.0971], ["O", "2e", 0.7411, 0.25, 0.1123]], "relaxed_in": "r²SCAN+rVV10", "starting_structure": "a guess, made by putting other elements into another crystal's structure, and relaxing or resizing it with learned potentials"}, "ground_state": {"method": "r²SCAN+rVV10", "program": "dft", "energy_above_hull_meV_per_atom": 0, "magnetic_order": "none"}, "notes_on_the_results": {"notes": ["By Löwdin's projections, O1's p orbital along the axis of Vzz holds 1.57 electrons, and the two across it 1.66 each on average; O2's p orbital along the axis of Vzz holds 1.67 electrons, and the two across it 1.61 each on average; O3's p orbital along the axis of Vzz holds 1.56 electrons, and the two across it 1.66 each on average. These counts move charge from anions to cations, so they compare only between sites with like neighbours, and to about 0.03 electron. In our tests an imbalance of under 0.2 electron followed the gradient poorly.", "At Tl1, Tl2, Tl3 and Rh, a coarser mesh of k-points may change the gradient by up to a quarter, or by 0.04 × 10²¹ V/m² where it is small.", "The remaining notes are on the crystal's structure and ground state.", "The ground state's bands, in r²SCAN+rVV10, touch or overlap only slightly, and that functional can close a real gap.", "Spin–orbit coupling takes the ground state's density of states at the Fermi level from 0.05 to 0.08 per eV per atom."]}, "run_times": {"this_property": ["r²SCAN+rVV10 single point with electric field gradients, 2 runs (14 atoms): 10 s (360 k-points) and 32 s (780 k-points) on 16 vCPUs.", "r²SCAN+rVV10 single point (14 atoms, 360 k-points): 33 s on 16 vCPUs (Intel Xeon).", "Together these used 20 vCPU-minutes."]}}